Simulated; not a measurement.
{"material": "amorphous SiO₂/largely crystalline HfO₂ with an oxide layer of 75% Ti and 25% Tb", "family": "dipole layers between amorphous silica and largely crystalline hafnia", "design": {"dopant": "Tb", "codopant": "Ti", "share": 75}, "added_cations_1e14_per_cm2": {"Tb": 1.81, "Ti": 5.44}, "method": "Learned potentials made this structure. NEP89 quenched the two films, and PET-MAD relaxed them, and then, with every mass set to 25 u, melted the middle of the stack at 5000 K, held it at 3200 K for 4.5 ps, cooled it to 1400 K in 9 ps and then to 100 K, and relaxed it. r²SCAN in our DFT code at 500 eV (PAW, Γ point, dipole correction) then relaxed it for up to 12 steps, towards 0.12 eV/Å. Atoms tagged 0 stayed where the potentials put them, and those tagged 2 moved as one body. The undoped stacks' and crystalline oxides' values were calculated beforehand in our DFT code, with the same PAW files. A threshold shift is the vacuum step of a blank, which is the same stack with a layer of HfO₂, less this stack's. The learned potential is poor for open 4f shells, so it melted Y in place of Tb, and only the DFT relaxation tells the two apart. There Tb is trivalent, with its 4f electrons held in the core, so their levels are left out of the gap.", "check_against_measurements": "This method missed its check: for six elements, differences between mean shifts were 0.32 V off, where 0.25 was allowed and predicting no change gives 0.44. That supports a large change's direction, and not its size. The other quantities are unchecked. No measured shift was compared for Tb. Measured with Ti alone, in other stacks: about +0.25 V for 1 nm of its oxide (Maeng et al., Applied Physics Letters 96, 082905, 2010).", "limits": "There is no silicon channel, gate metal or fixed charge, and the layer was put at the interface by hand. The potentials have no explicit long-range electrostatics. PET-MAD's energies favour large dipoles more than r²SCAN's do, so it probably exaggerates differences between layers. The slab's free faces can set its gap. The melt's height is fixed by an assumed volume for each oxide, which the added thickness mostly repeats.", "note": "This is one small glass. Its step scatters from glass to glass by 0.6 to 1.2 V, depending on the layer, so only the mean of many is a prediction. A state's shares are as our DFT code divides it among the atoms, and another division would give other shares.", "caution": "Some of these results are doubtful; see the notes after them.", "zero_of_the_shifts": "The blank only adds HfO₂ to HfO₂, which should shift nothing, yet its vacuum step lies 0.26 ± 0.05 V from that of the stack with no layer, for an unknown cause. So the zero of these shifts is unsure by about that much, and those from the blank were mostly more negative than the measured ones. This layer's mean shift is negative from the blank and positive from the stack with no layer, so the calculation doesn't show which way it moves a threshold.", "threshold_shift_of_all_cells_V": {"mean": -0.127, "standard_error": 0.06, "cells": 128, "mean_from_the_stack_with_no_layer": 0.138}, "r2SCAN": {"vacuum_step_hafnia_less_silica_eV": -1.002, "slab_gap_eV": 3.388, "highest_filled_state_shares": {"O": 0.95, "Si": 0.02, "Hf": 0.01, "Ti": 0.02, "Tb": 0.01}, "lowest_empty_state_shares": {"O": 0.2, "Si": 0.02, "Hf": 0.02, "Ti": 0.76, "Tb": 0.0}, "threshold_shift_V": -0.288, "largest_force_left_eV_per_angstrom": 0.092, "dopants": {"Tb": {"effective_coordination_number": 5.83, "oxygen_bond_angstrom": 2.3, "share_of_its_oxygens_on_Si": 0.2, "share_of_its_oxygens_on_Hf": 0.6}, "Ti": {"effective_coordination_number": 4.58, "oxygen_bond_angstrom": 1.887, "share_of_its_oxygens_on_Si": 0.35, "share_of_its_oxygens_on_Hf": 0.54}}, "Si_O_Si_bridges": 40, "oxygens_on_one_Si": 15, "O_O_bonds": 0}, "structure_from_the_learned_potentials": {"cell_angstrom": [10.5, 10.5, 29.0], "elements": "O Si O Si O O O Si Si Si Si O O O O O O O Si O O O O O O O O Si Si O O O Si Si Si Si O O O O O Si O Si Si O O Si O O O Si Si Si O O Si O O O O O O O O O O Si Si O O Si O O O Hf Hf O O O O Hf Hf O O Hf O O O Hf Hf O Hf O O O O O O Hf Hf Hf O Hf Hf O O O O O O O O O Hf Hf Hf O O O O Hf Hf O O O Hf O O Hf O Hf Hf O Hf O O O O Hf O O O O O Ti O O O O Ti Ti O Ti Tb O O O O O O Ti O O Ti Tb O", "tags": "00011100100010000111001100100010110000110000111000011111110011111011111012211122112222122111112111222211121111111112222122222211112121212212222211111111111111111111111", "positions_angstrom": [[5.39, 8.342, 5.822], [2.246, 3.444, 5.906], [2.34, 6.485, 7.89], [0.612, 8.898, 11.085], [9.04, 4.962, 10.714], [3.423, 9.428, 18.179], [1.194, 2.421, 5.188], [0.856, 8.887, 6.404], [7.662, 4.383, 10.061], [4.861, 2.137, 6.52], [2.404, 6.354, 6.261], [0.125, 1.775, 7.513], [9.93, 9.022, 9.991], [1.341, 10.381, 5.967], [5.27, 7.155, 8.137], [6.27, 3.005, 6.532], [5.158, 4.375, 8.38], [3.894, 5.765, 11.445], [2.175, 0.964, 10.961], [5.976, 6.529, 12.927], [3.773, 2.955, 5.613], [7.704, 4.504, 8.416], [7.922, 2.027, 12.628], [0.056, 8.031, 12.294], [3.962, 6.274, 5.892], [1.108, 8.76, 8.002], [1.925, 8.142, 10.337], [6.443, 4.4, 7.385], [5.823, 9.786, 6.435], [7.312, 9.922, 5.846], [8.111, 0.286, 10.488], [1.628, 7.661, 5.666], [5.443, 5.403, 11.908], [7.292, 1.456, 11.25], [0.986, 2.712, 8.493], [5.941, 8.342, 8.993], [6.418, 5.698, 6.393], [5.719, 9.681, 8.064], [1.055, 10.405, 11.443], [8.33, 10.357, 13.933], [4.353, 1.982, 8.071], [0.433, 1.247, 6.01], [5.031, 0.62, 5.962], [8.786, 10.09, 6.399], [8.142, 1.402, 14.132], [5.241, 8.707, 10.389], [4.548, 9.397, 12.757], [1.553, 7.498, 8.903], [9.752, 8.802, 6.136], [9.444, 0.815, 5.547], [1.853, 4.984, 5.57], [2.502, 5.675, 12.305], [0.073, 5.174, 10.172], [4.787, 9.998, 11.298], [2.5, 1.901, 12.224], [3.502, 0.137, 10.542], [3.812, 10.033, 16.584], [5.812, 0.793, 11.419], [0.121, 3.906, 9.14], [8.699, 10.322, 8.015], [7.542, 8.323, 9.278], [6.447, 5.296, 10.63], [5.438, 3.999, 12.727], [0.28, 6.509, 9.296], [1.658, 1.816, 9.656], [2.088, 3.343, 7.504], [1.218, 5.21, 11.365], [8.555, 9.614, 9.465], [4.492, 3.148, 9.152], [7.258, 2.806, 10.296], [4.241, 2.237, 14.396], [5.295, 6.881, 6.535], [3.536, 7.459, 19.74], [7.753, 0.498, 23.808], [7.425, 9.248, 21.994], [4.671, 5.764, 19.678], [7.193, 0.523, 18.139], [8.767, 7.727, 19.641], [10.194, 0.503, 23.757], [4.896, 9.254, 21.798], [0.435, 4.236, 16.777], [1.942, 3.675, 18.241], [1.063, 3.998, 22.283], [2.502, 3.997, 23.81], [4.944, 7.503, 23.756], [8.899, 5.748, 23.383], [9.27, 6.598, 14.635], [7.753, 3.998, 23.812], [2.176, 2.248, 21.996], [7.016, 4.06, 17.951], [4.791, 7.952, 14.104], [6.002, 4.016, 16.15], [2.924, 5.226, 15.653], [5.552, 0.491, 19.975], [2.503, 0.497, 23.809], [8.358, 0.212, 19.701], [3.812, 8.748, 15.653], [0.924, 0.265, 20.145], [7.425, 2.249, 21.996], [3.648, 5.747, 23.384], [3.648, 9.246, 23.383], [6.313, 4.0, 22.285], [5.915, 5.928, 18.095], [9.994, 5.887, 19.715], [9.854, 9.484, 19.754], [2.175, 9.248, 21.995], [3.502, 4.154, 19.595], [2.745, 5.909, 17.648], [8.487, 10.277, 16.991], [0.776, 4.341, 19.841], [0.188, 6.557, 17.898], [6.03, 4.016, 20.055], [5.796, 2.354, 18.054], [8.529, 4.524, 16.35], [4.664, 2.407, 19.723], [1.062, 0.498, 22.284], [8.899, 2.249, 23.385], [10.194, 4.003, 23.754], [10.148, 2.255, 21.799], [8.216, 7.058, 16.932], [7.754, 7.498, 23.809], [1.063, 7.498, 22.281], [8.898, 9.248, 23.384], [2.503, 7.497, 23.808], [10.147, 9.257, 21.798], [10.147, 5.757, 21.798], [4.92, 9.046, 19.664], [0.624, 9.21, 18.094], [6.414, 8.96, 18.311], [1.93, 7.621, 18.429], [2.175, 5.747, 21.995], [1.605, 0.503, 18.162], [6.313, 7.498, 22.284], [2.908, 1.864, 18.922], [6.312, 0.498, 22.283], [8.257, 5.304, 19.013], [7.426, 5.747, 21.997], [10.194, 7.503, 23.754], [0.876, 7.492, 20.159], [3.648, 2.247, 23.385], [4.898, 2.254, 21.801], [4.943, 4.002, 23.756], [4.944, 0.5, 23.756], [4.897, 5.757, 21.8], [9.36, 2.164, 14.966], [9.63, 2.845, 16.617], [2.527, 0.464, 16.394], [6.543, 8.002, 14.952], [3.198, 3.525, 16.607], [4.555, 6.115, 15.104], [9.944, 5.862, 16.305], [3.831, 2.992, 12.843], [0.318, 8.764, 14.997], [7.363, 7.238, 18.508], [6.879, 5.814, 14.976], [4.09, 3.123, 10.617], [1.121, 6.125, 15.355], [2.75, 4.454, 13.443], [2.354, 6.995, 13.223], [6.06, 7.398, 20.214], [6.822, 1.765, 15.059], [5.319, 2.286, 15.869], [0.518, 2.066, 17.737], [8.289, 2.431, 17.836], [0.5, 7.415, 13.999], [8.58, 8.881, 15.394], [5.177, 0.412, 16.669]]}, "structure_after_r2SCAN": {"cell_angstrom": [10.5, 10.5, 29.0], "elements": "O Si O Si O O O Si Si Si Si O O O O O O O Si O O O O O O O O Si Si O O O Si Si Si Si O O O O O Si O Si Si O O Si O O O Si Si Si O O Si O O O O O O O O O O Si Si O O Si O O O Hf Hf O O O O Hf Hf O O Hf O O O Hf Hf O Hf O O O O O O Hf Hf Hf O Hf Hf O O O O O O O O O Hf Hf Hf O O O O Hf Hf O O O Hf O O Hf O Hf Hf O Hf O O O O Hf O O O O O Ti O O O O Ti Ti O Ti Tb O O O O O O Ti O O Ti Tb O", "tags": "00011100100010000111001100100010110000110000111000011111110011111011111012211122112222122111112111222211121111111112222122222211112121212212222211111111111111111111111", "positions_angstrom": [[5.39, 8.342, 5.822], [2.246, 3.444, 5.906], [2.34, 6.485, 7.89], [0.572, 8.854, 11.072], [8.992, 4.947, 10.696], [3.126, 9.297, 18.03], [1.194, 2.421, 5.188], [0.856, 8.887, 6.404], [7.614, 4.368, 10.05], [4.861, 2.137, 6.52], [2.404, 6.354, 6.261], [0.125, 1.775, 7.513], [9.907, 9.017, 9.974], [1.341, 10.381, 5.967], [5.27, 7.155, 8.137], [6.27, 3.005, 6.532], [5.158, 4.375, 8.38], [3.797, 5.72, 11.358], [2.106, 0.912, 10.923], [5.806, 6.525, 12.856], [3.773, 2.955, 5.613], [7.704, 4.504, 8.416], [7.779, 1.999, 12.589], [-0.006, 7.938, 12.23], [3.962, 6.274, 5.892], [1.108, 8.76, 8.002], [1.905, 8.116, 10.346], [6.443, 4.4, 7.385], [5.823, 9.786, 6.435], [7.312, 9.922, 5.846], [8.058, 0.279, 10.461], [1.628, 7.661, 5.666], [5.344, 5.374, 11.843], [7.198, 1.432, 11.194], [0.986, 2.712, 8.493], [5.941, 8.342, 8.993], [6.418, 5.698, 6.393], [5.719, 9.681, 8.064], [1.012, 10.352, 11.452], [8.128, 10.217, 13.719], [4.353, 1.982, 8.071], [0.433, 1.247, 6.01], [5.031, 0.62, 5.962], [8.786, 10.09, 6.399], [7.959, 1.249, 14.039], [5.215, 8.691, 10.378], [4.408, 9.401, 12.72], [1.553, 7.498, 8.903], [9.752, 8.802, 6.136], [9.444, 0.815, 5.547], [1.853, 4.984, 5.57], [2.431, 5.64, 12.254], [0.018, 5.182, 10.144], [4.704, 9.971, 11.263], [2.394, 1.888, 12.157], [3.429, 0.096, 10.48], [3.497, 9.892, 16.432], [5.721, 0.771, 11.348], [0.121, 3.906, 9.14], [8.699, 10.322, 8.015], [7.535, 8.313, 9.271], [6.393, 5.28, 10.605], [5.352, 3.99, 12.692], [0.257, 6.511, 9.266], [1.612, 1.771, 9.629], [2.088, 3.343, 7.504], [1.129, 5.212, 11.355], [8.534, 9.61, 9.455], [4.472, 3.153, 9.137], [7.18, 2.792, 10.254], [4.09, 2.111, 14.255], [5.295, 6.881, 6.535], [3.232, 7.308, 19.571], [7.411, 0.321, 23.625], [7.083, 9.071, 21.812], [4.345, 5.602, 19.483], [6.92, 0.356, 17.968], [8.467, 7.543, 19.446], [9.852, 0.326, 23.574], [4.555, 9.077, 21.616], [0.163, 4.066, 16.648], [1.659, 3.485, 18.089], [0.721, 3.82, 22.101], [2.16, 3.819, 23.627], [4.602, 7.325, 23.574], [8.557, 5.571, 23.201], [9.092, 6.492, 14.493], [7.411, 3.82, 23.629], [1.834, 2.07, 21.813], [6.733, 3.88, 17.82], [4.54, 7.872, 14.002], [5.742, 3.84, 16.013], [2.741, 5.088, 15.543], [5.27, 0.318, 19.812], [2.161, 0.32, 23.627], [8.06, 0.006, 19.525], [3.471, 8.584, 15.531], [0.606, 0.091, 19.97], [7.083, 2.072, 21.814], [3.306, 5.57, 23.202], [3.307, 9.069, 23.201], [5.971, 3.822, 22.102], [5.626, 5.754, 17.912], [9.697, 5.712, 19.541], [9.558, 9.29, 19.574], [1.833, 9.071, 21.812], [3.209, 3.97, 19.431], [2.491, 5.76, 17.521], [8.213, 10.133, 16.81], [0.474, 4.173, 19.666], [-0.097, 6.393, 17.717], [5.722, 3.853, 19.867], [5.518, 2.165, 17.884], [8.268, 4.356, 16.181], [4.373, 2.229, 19.548], [0.72, 0.321, 22.101], [8.557, 2.071, 23.202], [9.852, 3.826, 23.571], [9.806, 2.078, 21.617], [7.907, 6.869, 16.746], [7.412, 7.32, 23.626], [0.721, 7.321, 22.099], [8.556, 9.07, 23.201], [2.161, 7.319, 23.625], [9.805, 9.08, 21.615], [9.805, 5.58, 21.616], [4.633, 8.884, 19.484], [0.329, 9.04, 17.918], [6.129, 8.794, 18.144], [1.638, 7.469, 18.264], [1.833, 5.569, 21.812], [1.311, 0.334, 18.011], [5.971, 7.321, 22.101], [2.622, 1.679, 18.766], [5.97, 0.32, 22.1], [7.968, 5.128, 18.853], [7.084, 5.57, 21.815], [9.852, 7.326, 23.572], [0.564, 7.328, 19.977], [3.306, 2.07, 23.203], [4.556, 2.076, 21.618], [4.601, 3.825, 23.574], [4.602, 0.322, 23.573], [4.555, 5.579, 21.617], [9.203, 1.947, 14.868], [9.365, 2.68, 16.504], [2.226, 0.334, 16.233], [6.265, 7.949, 14.894], [2.934, 3.375, 16.47], [4.363, 6.012, 15.035], [9.688, 5.675, 16.139], [3.747, 2.948, 12.739], [0.152, 8.621, 14.95], [7.055, 7.07, 18.325], [6.61, 5.721, 14.921], [4.018, 3.127, 10.584], [0.914, 5.92, 15.21], [2.658, 4.392, 13.351], [2.318, 6.943, 13.204], [5.746, 7.215, 20.026], [6.649, 1.564, 14.991], [5.112, 2.107, 15.747], [0.231, 1.898, 17.605], [8.019, 2.273, 17.717], [0.359, 7.294, 13.938], [8.35, 8.736, 15.208], [4.883, 0.231, 16.503]]}, "notes_on_the_results": {"known_limit": "Where our DFT code holds a lanthanide's 4f shell in the core, it uses pslibrary's PAW files with an added f projector. That projector was set by agreement with VASP, so a repeat in VASP isn't wholly independent. "}, "run_times": ["melt and quench of 2 cells with the learned potential PET-MAD, 64 runs (167 atoms): 2,082 to 5,155 s each on 4 vCPUs (AMD EPYC, Intel Xeon).", "r²SCAN relaxation in our DFT code, 128 runs (167 atoms): 120 to 1,335 s each on 16 vCPUs (AMD EPYC, Intel Xeon).", "HSE06 single point in our DFT code, 4 runs (167 atoms): 457 to 1,070 s each on 16 vCPUs (AMD EPYC, Intel Xeon)."]}